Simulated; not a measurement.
{"formula": "RuB4", "space_group": "Pmmn", "property": "orbital make-up of the electronic states", "method": {"name": "r²SCAN, with Löwdin's projections of the states", "program": "our DFT code", "known_error": "In our tests on 61 crystals, our DFT code and VASP agreed within 0.05 eV on a centre and 1 point on a share nine times in ten, but another choice of orbitals often changes a share by 10 to 60% of itself, and typically moves a centre by 0.1 eV, or by 0.3 for an early metal's d and 0.7 for a metal's p."}, "notes": ["Our DFT code projects the states on free atoms' orbitals, made orthogonal by Löwdin's method, and our own script averages over energy, so counts and shares are approximate.", "A shell's centre is the mean energy of the middle 80% of its filled states, over all its element's atoms, and its marks are the means around their 10% and 90% points. Its count includes its share of the bonds, so a formally empty shell has one too.", "Energies are from the Fermi level, and states are counted down to −12 eV, or −17 for B 2p. A shell may have gaps between its marks, so its centre is a mean and needn't be a level. Weight in a distant band can pull a mark far out, and the centre too.", "Densities of states are of both spins, and are converged to about 5%, except beside narrow peaks and in dips. Those at the Fermi level are averaged over about 0.1 eV, so beside a steep edge they take in its tail.", "The rest of the states lies in shells that aren't named, such as most elements' outer s, or in no orbital, as between the atoms. Most metals' empty p shells aren't projected on, so their neighbours' counts and shares take in part of that weight."], "values": {"filled_shells": {"Ru 4d": {"electrons_per_atom": 7.0, "centre_eV": -4.25, "lower_mark_eV": -7.7, "upper_mark_eV": -1.6}, "B 2p": {"electrons_per_atom": 2.3, "centre_eV": -6.06, "lower_mark_eV": -11.8, "upper_mark_eV": -2.2}}, "states_at_the_fermi_level_per_eV_per_atom": 0.053, "mean_states_per_eV_per_atom_in_ranges_from_the_fermi_level": {"−1.5 to 0 eV": 0.14, "−0.3 to 0 eV": 0.063, "0 to 0.3 eV": 0.045, "0 to 1.5 eV": 0.16}, "shares_at_the_fermi_level_percent": {"B 2p": 51, "Ru 4d": 47, "the rest": 3}, "states_at_the_fermi_level_per_eV_per_atom_of_its_element": {"Ru 4d": 0.13, "B 2p": 0.034}}, "structure": {"origin_choice": 2, "cell": {"a": 2.872, "b": 7.048, "c": 3.987}, "sites": [["Ru", "2a", 0.25, 0.25, 0.0003], ["B", "4e", 0.25, 0.0965, 0.5172], ["B", "4e", 0.25, 0.5459, 0.1891]], "relaxed_in": "r²SCAN", "starting_structure": "a calculated one from the Open Quantum Materials Database"}, "ground_state": {"method": "r²SCAN", "program": "our DFT code", "energy_above_hull_meV_per_atom": 98, "magnetic_order": "none"}, "notes_on_the_results": {"notes": ["Within 1.5 eV of the Fermi level the density of states, per eV and atom and averaged over about 0.1 eV, is highest (0.33) at the lower end of that range. Within 1.5 eV of the Fermi level it is lowest (0.042) at +0.05 eV."]}, "run_times": {"this_property": ["Our DFT code, r²SCAN single point with density of states (10 atoms, 540 k-points, 3,910-point k-mesh for the density of states): 13 s on 16 vCPUs (AMD EPYC)."]}}